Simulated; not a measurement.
{"formula": "In2Ga4Bi", "space_group": "P2/m", "property": "electric field gradients and quadrupole couplings", "method": {"name": "r²SCAN", "program": "dft", "known_error": "In our tests on 74 crystals, 83 quadrupole couplings of various elements lay typically 10% from the measured ones, and within 25% four times in five, though small ones can be far off."}, "notes": ["The gradients are for atoms at rest. Vzz is the tensor's principal value of largest size. A coupling is the size of eQVzz/h, for the isotope's tabulated quadrupole moment Q (Stone, IAEA, INDC(NDS)-0833, 2021, and for Bi arXiv:2503.19488). A site's number counts its element's sites in the structure's order. The gradients are calculated with harder PAW data than usual, which can change the gradients at elements other than Bi by about a tenth.", "Spin–orbit coupling is left out, which can move the gradients at and beside In and Bi. In our tests it moved some heavy elements' by next to nothing, and Bi's in Bi₂Se₃ by over half."], "caution": "Some of these results are doubtful; see the notes after them.", "values": {"sites": {"In": {"Vzz_1e21_V_per_m2": 4.36, "asymmetry": 0.88, "isotope": "115In", "quadrupole_coupling_size_MHz": 81.4, "highest_NQR_line_MHz": 12.7}, "Ga1": {"Vzz_1e21_V_per_m2": -1.14, "asymmetry": 0.2, "isotope": "69Ga", "quadrupole_coupling_size_MHz": 4.73, "highest_NQR_line_MHz": 2.38}, "Ga2": {"Vzz_1e21_V_per_m2": -1.75, "asymmetry": 0.14, "isotope": "69Ga", "quadrupole_coupling_size_MHz": 7.25, "highest_NQR_line_MHz": 3.64}, "Bi": {"Vzz_1e21_V_per_m2": 22.7, "asymmetry": 0.7, "Vzz_axis": "along b", "isotope": "209Bi", "quadrupole_coupling_size_MHz": 232, "highest_NQR_line_MHz": 37.0}}}, "structure": {"cell": {"a": 3.24, "b": 3.438, "c": 14.689, "beta": 96.18}, "sites": [["In", "2m", 0.2957, 0, 0.5919], ["Ga", "2m", 0.4124, 0, 0.8266], ["Ga", "2n", 0.1375, 0.5, 0.2744], ["Bi", "1e", 0.5, 0.5, 0]], "relaxed_in": "r²SCAN", "starting_structure": "a calculated one from the Alexandria database"}, "ground_state": {"method": "r²SCAN", "program": "dft", "energy_above_hull_meV_per_atom": 141, "magnetic_order": "none"}, "notes_on_the_results": {"notes": ["By Löwdin's projections, Bi's p orbital along the axis of Vzz holds 0.94 electrons, and the two across it 1.02 each on average. These counts move charge from anions to cations, so they compare only between sites with like neighbours, and to about 0.03 electron. In our tests an imbalance of under 0.2 electron followed the gradient poorly.", "At In, Ga1 and Ga2, a coarser mesh of k-points may change the gradient by up to a quarter, or by 0.04 × 10²¹ V/m² where it is small.", "Where the asymmetry is near 1, Vzz's sign and axis say little.", "The remaining notes are on the crystal's structure and ground state.", "The crystal's structure is within 0.1 Å of space group Cmmm."]}, "run_times": {"this_property": ["r²SCAN single point with electric field gradients, 2 runs (7 atoms, 800 eV cutoff): 34 s (1,200 k-points) and 70 s (2,432 k-points) on 16 vCPUs (AMD EPYC).", "r²SCAN single point (7 atoms, 546 k-points): 14 s on 16 vCPUs (AMD EPYC).", "Together these used 31 vCPU-minutes."]}}